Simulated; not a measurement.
{"formula": "Cu3AsS4", "space_group": "I-42m", "property": "electric field gradients and quadrupole couplings", "method": {"name": "r²SCAN", "program": "dft", "known_error": "In our tests on 74 crystals, 83 quadrupole couplings of various elements lay typically 10% from the measured ones, and within 25% four times in five, though small ones can be far off."}, "notes": ["The gradients are for atoms at rest. Vzz is the tensor's principal value of largest size. A coupling is the size of eQVzz/h, for the isotope's tabulated quadrupole moment Q (Stone, IAEA, INDC(NDS)-0833, 2021). A site's number counts its element's sites in the structure's order.", "The remaining notes are on the crystal's structure and ground state.", "r²SCAN puts Cu's and Ag's filled d levels too high, so such a compound's gap is typically 0.6 to 1.1 eV too narrow, and can close."], "caution": "Some of these results are doubtful; see the notes after them.", "values": {"sites": {"Cu1": {"Vzz_1e21_V_per_m2": 4.01, "asymmetry": 0.0, "Vzz_axis": "along c", "isotope": "63Cu", "quadrupole_coupling_size_MHz": 21.3, "highest_NQR_line_MHz": 10.7}, "Cu2": {"Vzz_1e21_V_per_m2": -1.94, "asymmetry": 0.0, "Vzz_axis": "along c", "isotope": "63Cu", "quadrupole_coupling_size_MHz": 10.3, "highest_NQR_line_MHz": 5.16}, "As": {"Vzz_1e21_V_per_m2": 0.56, "asymmetry": 0.0, "isotope": "75As", "quadrupole_coupling_size_MHz": 4.18, "highest_NQR_line_MHz": 2.09}, "S": {"Vzz_1e21_V_per_m2": 18.7, "asymmetry": 0.07, "isotope": "33S", "quadrupole_coupling_size_MHz": 31.4, "highest_NQR_line_MHz": 15.7}}}, "structure": {"cell": {"a": 5.258, "c": 10.481}, "sites": [["Cu", "2a", 0, 0, 0], ["Cu", "4d", 0, 0.5, 0.25], ["As", "2b", 0, 0, 0.5], ["S", "8i", 0.2531, 0.2531, 0.1258]], "relaxed_in": "r²SCAN", "starting_structure": "a calculated one from the Materials Cloud three-dimensional crystals database, as copied in the data set Massive Atomic Diversity"}, "ground_state": {"method": "r²SCAN", "program": "dft", "energy_above_hull_meV_per_atom": 22, "magnetic_order": "none"}, "notes_on_the_results": {"notes": ["By Löwdin's projections, Cu1's d orbitals hold 9.76 electrons, and dxy + dx²−y² − (dxz + dyz)/2 − dz² is +0.04, with z along the axis of Vzz; Cu2's d orbitals hold 9.75 electrons, and dxy + dx²−y² − (dxz + dyz)/2 − dz² is −0.03, with z along the axis of Vzz. These counts move charge from anions to cations, so they compare only between sites with like neighbours, and to about 0.03 electron. A positive imbalance makes Vzz more positive, but uneven p orbitals, which aren't counted, often outweigh it.", "At As and S, a coarser mesh of k-points may change the gradient by up to a quarter, or by 0.04 × 10²¹ V/m² where it is small."]}, "run_times": {"this_property": ["r²SCAN single point with electric field gradients (8 atoms, 3,200 k-points): 17 s on 16 vCPUs (AMD EPYC).", "r²SCAN single point with electric field gradients (8 atoms, 1,600 k-points): 25 s on 4 vCPUs (AMD EPYC).", "r²SCAN single point (8 atoms, 600 k-points): 16 s on 4 vCPUs (AMD EPYC).", "Together these used 7.3 vCPU-minutes."]}}